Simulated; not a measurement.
{"formula": "Bi3B5O12", "space_group": "Pnma", "property": "infrared spectrum", "method": {"name": "r²SCAN+rVV10, from the harmonic vibrations at Γ and the Born charges, with the response to a field in r²SCAN", "program": "dft", "known_error": "In our tests of r²SCAN on 200 measured infrared and Raman lines of 41 crystals, half of the frequencies were within 1.6% and nine in ten within 7%, soft ones worst, but no intensity was compared with a measurement."}, "notes": ["By symmetry, the optical modes are 35Ag + 25B1g + 35B2g + 25B3g, seen in Raman spectra alone; 34B1u + 24B2u + 34B3u, seen in infrared spectra alone; and 25Au, seen in neither.", "Only a few kinds of bond are examined in naming a mode's motion, so it may also stretch others.", "The lines are at their harmonic, transverse frequencies. Stability away from Γ wasn't calculated. Intensities are areas, averaged over directions and for a mole of the formula as it's written. A relative one has the largest as 100, and is null where symmetry forbids the line. Brackets give the direction of the field that is absorbed. Only the main shares of the kinetic energy are given.", "The values leave out spin–orbit coupling.", "The remaining notes are on the crystal's structure and ground state.", "Without spin–orbit coupling, a wide gap in r²SCAN+rVV10 of an oxide of Bi is typically within about 10% of the measured edge of absorption.", "With spin–orbit coupling a gap in r²SCAN+rVV10 is usually too narrow, so it needn't be nearer the real one than the gap without."], "caution": "The crystal's structure or ground state is in some doubt; see the notes after the results.", "structure": {"cell": {"a": 6.524, "b": 7.714, "c": 18.446}, "sites": [["Bi", "4c", 0.0374, 0.25, 0.1857], ["Bi", "8d", 0.0136, 0.5149, 0.5968], ["B", "4c", 0.2043, 0.25, 0.9888], ["B", "4c", 0.3315, 0.25, 0.4812], ["B", "4c", 0.4352, 0.25, 0.6109], ["B", "8d", 0.1285, 0.5954, 0.2313], ["O", "4c", 0.0291, 0.25, 0.0405], ["O", "4c", 0.1378, 0.25, 0.9141], ["O", "4c", 0.1849, 0.25, 0.4265], ["O", "4c", 0.276, 0.25, 0.5532], ["O", "4c", 0.3399, 0.25, 0.1476], ["O", "4c", 0.3789, 0.25, 0.7692], ["O", "8d", 0.1126, 0.5932, 0.1569], ["O", "8d", 0.1488, 0.057, 0.2666], ["O", "8d", 0.1739, 0.5914, 0.5011]], "relaxed_in": "r²SCAN+rVV10", "starting_structure": "a calculated one from the Materials Project"}, "values": {"infrared_active_lines": 92, "strongest_line_cm-1": 1337, "its_intensity_km_per_mol": 2753, "total_intensity_km_per_mol": 20865, "highest_polar_longitudinal_frequency_cm-1": 1445, "lines": [{"frequency_cm-1": 33, "symmetry": "B1u (∥ c)", "relative_intensity": 0, "raman_active": false, "kinetic_energy": "Bi 76%, O 19%"}, {"frequency_cm-1": 35, "symmetry": "Au", "relative_intensity": null, "raman_active": false, "kinetic_energy": "Bi 72%, O 22%"}, {"frequency_cm-1": 40, "symmetry": "B1g", "relative_intensity": null, "raman_active": true, "kinetic_energy": "Bi 84%"}, {"frequency_cm-1": 52, "symmetry": "B2u (∥ b)", "relative_intensity": 1, "raman_active": false, "kinetic_energy": "Bi 82%, O 16%"}, {"frequency_cm-1": 54, "symmetry": "B3g", "relative_intensity": null, "raman_active": true, "kinetic_energy": "Bi 87%"}, {"frequency_cm-1": 58, "symmetry": "Ag", "relative_intensity": null, "raman_active": true, "kinetic_energy": "Bi 86%"}, {"frequency_cm-1": 59, "symmetry": "Au", "relative_intensity": null, "raman_active": false, "kinetic_energy": "Bi 89%"}, {"frequency_cm-1": 59, "symmetry": "B3u (∥ a)", "relative_intensity": 0, "raman_active": false, "kinetic_energy": "Bi 75%, O 21%"}, {"frequency_cm-1": 59, "symmetry": "B3g", "relative_intensity": null, "raman_active": true, "kinetic_energy": "Bi 96%"}, {"frequency_cm-1": 60, "symmetry": "B1g", "relative_intensity": null, "raman_active": true, "kinetic_energy": "Bi 92%"}, {"frequency_cm-1": 61, "symmetry": "Au", "relative_intensity": null, "raman_active": false, "kinetic_energy": "Bi 91%"}, {"frequency_cm-1": 67, "symmetry": "B2u (∥ b)", "relative_intensity": 2, "raman_active": false, "kinetic_energy": "Bi 89%"}, {"frequency_cm-1": 69, "symmetry": "B2g", "relative_intensity": null, "raman_active": true, "kinetic_energy": "Bi 96%"}, {"frequency_cm-1": 73, "symmetry": "B3g", "relative_intensity": null, "raman_active": true, "kinetic_energy": "Bi 88%"}, {"frequency_cm-1": 74, "symmetry": "B1g", "relative_intensity": null, "raman_active": true, "kinetic_energy": "Bi 89%"}, {"frequency_cm-1": 76, "symmetry": "Ag", "relative_intensity": null, "raman_active": true, "kinetic_energy": "Bi 67%, O 26%"}, {"frequency_cm-1": 77, "symmetry": "B3u (∥ a)", "relative_intensity": 0, "raman_active": false, "kinetic_energy": "Bi 74%, O 22%"}, {"frequency_cm-1": 80, "symmetry": "B2u (∥ b)", "relative_intensity": 0, "raman_active": false, "kinetic_energy": "Bi 84%"}, {"frequency_cm-1": 81, "symmetry": "Au", "relative_intensity": null, "raman_active": false, "kinetic_energy": "Bi 83%"}, {"frequency_cm-1": 82, "symmetry": "B2g", "relative_intensity": null, "raman_active": true, "kinetic_energy": "Bi 88%"}, {"frequency_cm-1": 87, "symmetry": "B3u (∥ a)", "relative_intensity": 0, "raman_active": false, "kinetic_energy": "O 62%, Bi 28%"}, {"frequency_cm-1": 87, "symmetry": "Ag", "relative_intensity": null, "raman_active": true, "kinetic_energy": "O 58%, Bi 33%"}, {"frequency_cm-1": 90, "symmetry": "B1u (∥ c)", "relative_intensity": 0, "raman_active": false, "kinetic_energy": "Bi 87%"}, {"frequency_cm-1": 107, "symmetry": "B1u (∥ c)", "relative_intensity": 6, "raman_active": false, "kinetic_energy": "Bi 67%, O 27%"}, {"frequency_cm-1": 112, "symmetry": "Ag", "relative_intensity": null, "raman_active": true, "kinetic_energy": "Bi 88%"}, {"frequency_cm-1": 112, "symmetry": "B2g", "relative_intensity": null, "raman_active": true, "kinetic_energy": "Bi 72%, O 23%"}, {"frequency_cm-1": 113, "symmetry": "B1g", "relative_intensity": null, "raman_active": true, "kinetic_energy": "Bi 67%, O 28%"}, {"frequency_cm-1": 113, "symmetry": "B3g", "relative_intensity": null, "raman_active": true, "kinetic_energy": "Bi 70%, O 25%"}, {"frequency_cm-1": 114, "symmetry": "B3u (∥ a)", "relative_intensity": 0, "raman_active": false, "kinetic_energy": "Bi 85%"}, {"frequency_cm-1": 131, "symmetry": "Ag", "relative_intensity": null, "raman_active": true, "kinetic_energy": "O 48%, Bi 38%"}, {"frequency_cm-1": 132, "symmetry": "B2u (∥ b)", "relative_intensity": 3, "raman_active": false, "kinetic_energy": "O 79%, Bi 16%", "motion": "bends B₅O₁₁ groups"}, {"frequency_cm-1": 133, "symmetry": "Au", "relative_intensity": null, "raman_active": false, "kinetic_energy": "O 76%, Bi 16%"}, {"frequency_cm-1": 133, "symmetry": "B1u (∥ c)", "relative_intensity": 9, "raman_active": false, "kinetic_energy": "O 60%, Bi 24%, B 16%"}, {"frequency_cm-1": 137, "symmetry": "B3g", "relative_intensity": null, "raman_active": true, "kinetic_energy": "O 85%"}, {"frequency_cm-1": 137, "symmetry": "B2g", "relative_intensity": null, "raman_active": true, "kinetic_energy": "O 48%, Bi 43%"}, {"frequency_cm-1": 138, "symmetry": "B1g", "relative_intensity": null, "raman_active": true, "kinetic_energy": "O 81%"}, {"frequency_cm-1": 143, "symmetry": "Ag", "relative_intensity": null, "raman_active": true, "kinetic_energy": "Bi 92%"}, {"frequency_cm-1": 144, "symmetry": "B1u (∥ c)", "relative_intensity": 2, "raman_active": false, "kinetic_energy": "O 53%, Bi 38%"}, {"frequency_cm-1": 146, "symmetry": "B2g", "relative_intensity": null, "raman_active": true, "kinetic_energy": "Bi 62%, O 32%"}, {"frequency_cm-1": 150, "symmetry": "B2u (∥ b)", "relative_intensity": 8, "raman_active": false, "kinetic_energy": "O 61%, Bi 26%"}, {"frequency_cm-1": 152, "symmetry": "B3u (∥ a)", "relative_intensity": 2, "raman_active": false, "kinetic_energy": "O 64%, Bi 21%, B 16%"}, {"frequency_cm-1": 152, "symmetry": "Au", "relative_intensity": null, "raman_active": false, "kinetic_energy": "O 64%, Bi 26%"}, {"frequency_cm-1": 154, "symmetry": "B1g", "relative_intensity": null, "raman_active": true, "kinetic_energy": "O 70%, Bi 18%"}, {"frequency_cm-1": 154, "symmetry": "B2g", "relative_intensity": null, "raman_active": true, "kinetic_energy": "Bi 61%, O 32%"}, {"frequency_cm-1": 159, "symmetry": "Ag", "relative_intensity": null, "raman_active": true, "kinetic_energy": "O 55%, Bi 34%"}, {"frequency_cm-1": 159, "symmetry": "B2g", "relative_intensity": null, "raman_active": true, "kinetic_energy": "O 49%, Bi 37%"}, {"frequency_cm-1": 162, "symmetry": "B3u (∥ a)", "relative_intensity": 0, "raman_active": false, "kinetic_energy": "Bi 81%, O 16%"}, {"frequency_cm-1": 163, "symmetry": "B2u (∥ b)", "relative_intensity": 1, "raman_active": false, "kinetic_energy": "O 90%", "motion": "bends B₅O₁₁ groups"}, {"frequency_cm-1": 164, "symmetry": "B1u (∥ c)", "relative_intensity": 0, "raman_active": false, "kinetic_energy": "Bi 67%, O 28%"}, {"frequency_cm-1": 168, "symmetry": "B3g", "relative_intensity": null, "raman_active": true, "kinetic_energy": "O 65%, Bi 22%"}, {"frequency_cm-1": 174, "symmetry": "Au", "relative_intensity": null, "raman_active": false, "kinetic_energy": "O 87%"}, {"frequency_cm-1": 177, "symmetry": "B2u (∥ b)", "relative_intensity": 1, "raman_active": false, "kinetic_energy": "O 84%", "motion": "turns B₅O₁₁ groups"}, {"frequency_cm-1": 188, "symmetry": "Ag", "relative_intensity": null, "raman_active": true, "kinetic_energy": "O 56%, Bi 31%"}, {"frequency_cm-1": 191, "symmetry": "B2g", "relative_intensity": null, "raman_active": true, "kinetic_energy": "O 67%, B 19%", "motion": "shifts B₅O₁₁ groups"}, {"frequency_cm-1": 191, "symmetry": "B3g", "relative_intensity": null, "raman_active": true, "kinetic_energy": "O 83%", "motion": "bends B₅O₁₁ groups"}, {"frequency_cm-1": 192, "symmetry": "B1g", "relative_intensity": null, "raman_active": true, "kinetic_energy": "O 87%", "motion": "bends B₅O₁₁ groups"}, {"frequency_cm-1": 193, "symmetry": "B1u (∥ c)", "relative_intensity": 7, "raman_active": false, "kinetic_energy": "O 53%, Bi 38%"}, {"frequency_cm-1": 193, "symmetry": "B1g", "relative_intensity": null, "raman_active": true, "kinetic_energy": "O 77%, Bi 16%"}, {"frequency_cm-1": 199, "symmetry": "B3g", "relative_intensity": null, "raman_active": true, "kinetic_energy": "O 86%", "motion": "bends B₅O₁₁ groups"}, {"frequency_cm-1": 200, "symmetry": "B3u (∥ a)", "relative_intensity": 9, "raman_active": false, "kinetic_energy": "O 60%, Bi 24%, B 16%"}, {"frequency_cm-1": 204, "symmetry": "B1g", "relative_intensity": null, "raman_active": true, "kinetic_energy": "O 90%", "motion": "bends B₅O₁₁ groups"}, {"frequency_cm-1": 204, "symmetry": "B3u (∥ a)", "relative_intensity": 3, "raman_active": false, "kinetic_energy": "O 88%", "motion": "bends B₅O₁₁ groups"}, {"frequency_cm-1": 206, "symmetry": "Au", "relative_intensity": null, "raman_active": false, "kinetic_energy": "O 87%", "motion": "bends B₅O₁₁ groups"}, {"frequency_cm-1": 207, "symmetry": "Ag", "relative_intensity": null, "raman_active": true, "kinetic_energy": "O 84%", "motion": "bends B₅O₁₁ groups"}, {"frequency_cm-1": 211, "symmetry": "B3g", "relative_intensity": null, "raman_active": true, "kinetic_energy": "O 90%", "motion": "bends B₅O₁₁ groups"}, {"frequency_cm-1": 214, "symmetry": "Au", "relative_intensity": null, "raman_active": false, "kinetic_energy": "O 88%"}, {"frequency_cm-1": 216, "symmetry": "B2u (∥ b)", "relative_intensity": 0, "raman_active": false, "kinetic_energy": "O 85%"}, {"frequency_cm-1": 219, "symmetry": "B1u (∥ c)", "relative_intensity": 2, "raman_active": false, "kinetic_energy": "O 87%"}, {"frequency_cm-1": 232, "symmetry": "B2g", "relative_intensity": null, "raman_active": true, "kinetic_energy": "O 88%"}, {"frequency_cm-1": 235, "symmetry": "Ag", "relative_intensity": null, "raman_active": true, "kinetic_energy": "O 84%"}, {"frequency_cm-1": 236, "symmetry": "B2g", "relative_intensity": null, "raman_active": true, "kinetic_energy": "O 86%"}, {"frequency_cm-1": 250, "symmetry": "B1u (∥ c)", "relative_intensity": 2, "raman_active": false, "kinetic_energy": "O 80%"}, {"frequency_cm-1": 253, "symmetry": "B3u (∥ a)", "relative_intensity": 7, "raman_active": false, "kinetic_energy": "O 77%"}, {"frequency_cm-1": 264, "symmetry": "B3g", "relative_intensity": null, "raman_active": true, "kinetic_energy": "O 76%"}, {"frequency_cm-1": 266, "symmetry": "Au", "relative_intensity": null, "raman_active": false, "kinetic_energy": "O 78%", "motion": "bends B₅O₁₁ groups"}, {"frequency_cm-1": 278, "symmetry": "B2u (∥ b)", "relative_intensity": 6, "raman_active": false, "kinetic_energy": "O 76%", "motion": "bends B₅O₁₁ groups"}, {"frequency_cm-1": 279, "symmetry": "B1g", "relative_intensity": null, "raman_active": true, "kinetic_energy": "O 73%, B 16%"}, {"frequency_cm-1": 284, "symmetry": "Ag", "relative_intensity": null, "raman_active": true, "kinetic_energy": "O 87%"}, {"frequency_cm-1": 291, "symmetry": "B3u (∥ a)", "relative_intensity": 0, "raman_active": false, "kinetic_energy": "O 92%"}, {"frequency_cm-1": 307, "symmetry": "Ag", "relative_intensity": null, "raman_active": true, "kinetic_energy": "O 83%, B 16%", "motion": "bends B₅O₁₁ groups"}, {"frequency_cm-1": 312, "symmetry": "B2g", "relative_intensity": null, "raman_active": true, "kinetic_energy": "O 79%, B 16%", "motion": "bends B₅O₁₁ groups"}, {"frequency_cm-1": 312, "symmetry": "B1u (∥ c)", "relative_intensity": 5, "raman_active": false, "kinetic_energy": "O 87%", "motion": "bends B₅O₁₁ groups"}, {"frequency_cm-1": 316, "symmetry": "B2u (∥ b)", "relative_intensity": 7, "raman_active": false, "kinetic_energy": "O 85%", "motion": "bends B₅O₁₁ groups"}, {"frequency_cm-1": 317, "symmetry": "Au", "relative_intensity": null, "raman_active": false, "kinetic_energy": "O 85%", "motion": "bends B₅O₁₁ groups"}, {"frequency_cm-1": 324, "symmetry": "B3u (∥ a)", "relative_intensity": 0, "raman_active": false, "kinetic_energy": "O 76%, B 20%", "motion": "bends B₅O₁₁ groups"}, {"frequency_cm-1": 328, "symmetry": "B2g", "relative_intensity": null, "raman_active": true, "kinetic_energy": "O 91%"}, {"frequency_cm-1": 337, "symmetry": "B1u (∥ c)", "relative_intensity": 0, "raman_active": false, "kinetic_energy": "O 86%", "motion": "bends B₅O₁₁ groups"}, {"frequency_cm-1": 344, "symmetry": "B1g", "relative_intensity": null, "raman_active": true, "kinetic_energy": "O 84%", "motion": "bends B₅O₁₁ groups"}, {"frequency_cm-1": 346, "symmetry": "B3g", "relative_intensity": null, "raman_active": true, "kinetic_energy": "O 84%, B 15%", "motion": "bends B₅O₁₁ groups"}, {"frequency_cm-1": 357, "symmetry": "B3u (∥ a)", "relative_intensity": 0, "raman_active": false, "kinetic_energy": "O 92%", "motion": "bends B₅O₁₁ groups"}, {"frequency_cm-1": 358, "symmetry": "B1u (∥ c)", "relative_intensity": 0, "raman_active": false, "kinetic_energy": "O 93%", "motion": "bends B₅O₁₁ groups"}, {"frequency_cm-1": 361, "symmetry": "B1g", "relative_intensity": null, "raman_active": true, "kinetic_energy": "O 93%", "motion": "bends B₅O₁₁ groups"}, {"frequency_cm-1": 362, "symmetry": "B3g", "relative_intensity": null, "raman_active": true, "kinetic_energy": "O 95%", "motion": "bends B₅O₁₁ groups"}, {"frequency_cm-1": 365, "symmetry": "Ag", "relative_intensity": null, "raman_active": true, "kinetic_energy": "O 93%", "motion": "bends B₅O₁₁ groups"}, {"frequency_cm-1": 366, "symmetry": "B2g", "relative_intensity": null, "raman_active": true, "kinetic_energy": "O 94%", "motion": "bends B₅O₁₁ groups"}, {"frequency_cm-1": 368, "symmetry": "Au", "relative_intensity": null, "raman_active": false, "kinetic_energy": "O 90%", "motion": "bends B₅O₁₁ groups"}, {"frequency_cm-1": 376, "symmetry": "B2u (∥ b)", "relative_intensity": 6, "raman_active": false, "kinetic_energy": "O 93%", "motion": "stretches Bi–O"}, {"frequency_cm-1": 389, "symmetry": "Au", "relative_intensity": null, "raman_active": false, "kinetic_energy": "O 95%", "motion": "stretches Bi–O"}, {"frequency_cm-1": 389, "symmetry": "B2u (∥ b)", "relative_intensity": 13, "raman_active": false, "kinetic_energy": "O 91%", "motion": "bends B₅O₁₁ groups"}, {"frequency_cm-1": 394, "symmetry": "B1g", "relative_intensity": null, "raman_active": true, "kinetic_energy": "O 92%", "motion": "bends B₅O₁₁ groups"}, {"frequency_cm-1": 395, "symmetry": "B3g", "relative_intensity": null, "raman_active": true, "kinetic_energy": "O 91%", "motion": "bends B₅O₁₁ groups"}, {"frequency_cm-1": 395, "symmetry": "B3u (∥ a)", "relative_intensity": 0, "raman_active": false, "kinetic_energy": "O 96%", "motion": "bends B₅O₁₁ groups"}, {"frequency_cm-1": 395, "symmetry": "B1u (∥ c)", "relative_intensity": 0, "raman_active": false, "kinetic_energy": "O 95%", "motion": "bends B₅O₁₁ groups"}, {"frequency_cm-1": 397, "symmetry": "Ag", "relative_intensity": null, "raman_active": true, "kinetic_energy": "O 96%", "motion": "bends B₅O₁₁ groups"}, {"frequency_cm-1": 398, "symmetry": "B2g", "relative_intensity": null, "raman_active": true, "kinetic_energy": "O 96%", "motion": "bends B₅O₁₁ groups"}, {"frequency_cm-1": 407, "symmetry": "B2u (∥ b)", "relative_intensity": 3, "raman_active": false, "kinetic_energy": "O 98%", "motion": "bends B₅O₁₁ groups"}, {"frequency_cm-1": 408, "symmetry": "Au", "relative_intensity": null, "raman_active": false, "kinetic_energy": "O 98%", "motion": "bends B₅O₁₁ groups"}, {"frequency_cm-1": 422, "symmetry": "B1g", "relative_intensity": null, "raman_active": true, "kinetic_energy": "O 96%", "motion": "stretches Bi–O"}, {"frequency_cm-1": 425, "symmetry": "B3g", "relative_intensity": null, "raman_active": true, "kinetic_energy": "O 96%", "motion": "stretches Bi–O"}, {"frequency_cm-1": 437, "symmetry": "B1u (∥ c)", "relative_intensity": 20, "raman_active": false, "kinetic_energy": "O 94%", "motion": "bends B₅O₁₁ groups"}, {"frequency_cm-1": 440, "symmetry": "Ag", "relative_intensity": null, "raman_active": true, "kinetic_energy": "O 96%", "motion": "bends B₅O₁₁ groups"}, {"frequency_cm-1": 440, "symmetry": "B3u (∥ a)", "relative_intensity": 0, "raman_active": false, "kinetic_energy": "O 95%", "motion": "bends B₅O₁₁ groups"}, {"frequency_cm-1": 455, "symmetry": "B2g", "relative_intensity": null, "raman_active": true, "kinetic_energy": "O 88%", "motion": "bends B₅O₁₁ groups"}, {"frequency_cm-1": 457, "symmetry": "Ag", "relative_intensity": null, "raman_active": true, "kinetic_energy": "O 88%", "motion": "bends B₅O₁₁ groups"}, {"frequency_cm-1": 461, "symmetry": "B2g", "relative_intensity": null, "raman_active": true, "kinetic_energy": "O 91%", "motion": "bends B₅O₁₁ groups"}, {"frequency_cm-1": 471, "symmetry": "B2u (∥ b)", "relative_intensity": 0, "raman_active": false, "kinetic_energy": "O 84%, B 16%", "motion": "bends B₅O₁₁ groups"}, {"frequency_cm-1": 471, "symmetry": "Au", "relative_intensity": null, "raman_active": false, "kinetic_energy": "O 83%, B 16%", "motion": "bends B₅O₁₁ groups"}, {"frequency_cm-1": 472, "symmetry": "B3g", "relative_intensity": null, "raman_active": true, "kinetic_energy": "O 84%, B 15%", "motion": "bends B₅O₁₁ groups"}, {"frequency_cm-1": 473, "symmetry": "B1u (∥ c)", "relative_intensity": 1, "raman_active": false, "kinetic_energy": "O 87%", "motion": "bends B₅O₁₁ groups"}, {"frequency_cm-1": 473, "symmetry": "B3u (∥ a)", "relative_intensity": 0, "raman_active": false, "kinetic_energy": "O 83%", "motion": "bends B₅O₁₁ groups"}, {"frequency_cm-1": 473, "symmetry": "B1g", "relative_intensity": null, "raman_active": true, "kinetic_energy": "O 83%, B 16%", "motion": "bends B₅O₁₁ groups"}, {"frequency_cm-1": 498, "symmetry": "Ag", "relative_intensity": null, "raman_active": true, "kinetic_energy": "O 84%", "motion": "bends B₅O₁₁ groups"}, {"frequency_cm-1": 503, "symmetry": "B3g", "relative_intensity": null, "raman_active": true, "kinetic_energy": "O 97%", "motion": "bends B₅O₁₁ groups"}, {"frequency_cm-1": 503, "symmetry": "B1g", "relative_intensity": null, "raman_active": true, "kinetic_energy": "O 97%", "motion": "bends B₅O₁₁ groups"}, {"frequency_cm-1": 504, "symmetry": "B2g", "relative_intensity": null, "raman_active": true, "kinetic_energy": "O 83%, B 15%", "motion": "bends B₅O₁₁ groups"}, {"frequency_cm-1": 506, "symmetry": "B1u (∥ c)", "relative_intensity": 2, "raman_active": false, "kinetic_energy": "O 80%, B 19%", "motion": "bends B₅O₁₁ groups"}, {"frequency_cm-1": 511, "symmetry": "B3u (∥ a)", "relative_intensity": 3, "raman_active": false, "kinetic_energy": "O 81%, B 18%", "motion": "bends B₅O₁₁ groups"}, {"frequency_cm-1": 524, "symmetry": "Au", "relative_intensity": null, "raman_active": false, "kinetic_energy": "O 95%", "motion": "bends B₅O₁₁ groups"}, {"frequency_cm-1": 524, "symmetry": "B2u (∥ b)", "relative_intensity": 0, "raman_active": false, "kinetic_energy": "O 93%", "motion": "bends B₅O₁₁ groups"}, {"frequency_cm-1": 540, "symmetry": "B1u (∥ c)", "relative_intensity": 8, "raman_active": false, "kinetic_energy": "O 86%", "motion": "bends B₅O₁₁ groups"}, {"frequency_cm-1": 540, "symmetry": "B3u (∥ a)", "relative_intensity": 2, "raman_active": false, "kinetic_energy": "O 87%", "motion": "bends B₅O₁₁ groups"}, {"frequency_cm-1": 555, "symmetry": "Ag", "relative_intensity": null, "raman_active": true, "kinetic_energy": "O 84%, B 15%", "motion": "bends B₅O₁₁ groups"}, {"frequency_cm-1": 558, "symmetry": "B2g", "relative_intensity": null, "raman_active": true, "kinetic_energy": "O 88%", "motion": "bends B₅O₁₁ groups"}, {"frequency_cm-1": 576, "symmetry": "B1u (∥ c)", "relative_intensity": 0, "raman_active": false, "kinetic_energy": "O 90%", "motion": "stretches Bi–O"}, {"frequency_cm-1": 580, "symmetry": "B3u (∥ a)", "relative_intensity": 16, "raman_active": false, "kinetic_energy": "O 90%", "motion": "stretches Bi–O"}, {"frequency_cm-1": 586, "symmetry": "B2g", "relative_intensity": null, "raman_active": true, "kinetic_energy": "O 93%", "motion": "stretches Bi–O"}, {"frequency_cm-1": 591, "symmetry": "Ag", "relative_intensity": null, "raman_active": true, "kinetic_energy": "O 92%", "motion": "stretches Bi–O"}, {"frequency_cm-1": 620, "symmetry": "B2u (∥ b)", "relative_intensity": 0, "raman_active": false, "kinetic_energy": "O 73%, B 26%", "motion": "bends B₅O₁₁ groups"}, {"frequency_cm-1": 626, "symmetry": "B3g", "relative_intensity": null, "raman_active": true, "kinetic_energy": "O 65%, B 35%", "motion": "bends B₅O₁₁ groups"}, {"frequency_cm-1": 629, "symmetry": "B1u (∥ c)", "relative_intensity": 0, "raman_active": false, "kinetic_energy": "O 76%, B 23%", "motion": "bends B₅O₁₁ groups"}, {"frequency_cm-1": 631, "symmetry": "Au", "relative_intensity": null, "raman_active": false, "kinetic_energy": "O 64%, B 36%", "motion": "bends B₅O₁₁ groups"}, {"frequency_cm-1": 633, "symmetry": "B3u (∥ a)", "relative_intensity": 0, "raman_active": false, "kinetic_energy": "O 76%, B 23%", "motion": "bends B₅O₁₁ groups"}, {"frequency_cm-1": 633, "symmetry": "Ag", "relative_intensity": null, "raman_active": true, "kinetic_energy": "O 70%, B 30%", "motion": "bends B₅O₁₁ groups"}, {"frequency_cm-1": 633, "symmetry": "B2g", "relative_intensity": null, "raman_active": true, "kinetic_energy": "O 70%, B 30%", "motion": "bends B₅O₁₁ groups"}, {"frequency_cm-1": 634, "symmetry": "B1g", "relative_intensity": null, "raman_active": true, "kinetic_energy": "O 59%, B 41%", "motion": "bends B₅O₁₁ groups"}, {"frequency_cm-1": 641, "symmetry": "B1g", "relative_intensity": null, "raman_active": true, "kinetic_energy": "O 62%, B 37%", "motion": "bends B₅O₁₁ groups"}, {"frequency_cm-1": 642, "symmetry": "Ag", "relative_intensity": null, "raman_active": true, "kinetic_energy": "O 68%, B 32%", "motion": "bends B₅O₁₁ groups"}, {"frequency_cm-1": 643, "symmetry": "B3g", "relative_intensity": null, "raman_active": true, "kinetic_energy": "O 54%, B 46%", "motion": "bends B₅O₁₁ groups"}, {"frequency_cm-1": 644, "symmetry": "B2g", "relative_intensity": null, "raman_active": true, "kinetic_energy": "O 72%, B 28%", "motion": "bends B₅O₁₁ groups"}, {"frequency_cm-1": 644, "symmetry": "Au", "relative_intensity": null, "raman_active": false, "kinetic_energy": "O 87%", "motion": "bends B₅O₁₁ groups"}, {"frequency_cm-1": 650, "symmetry": "B3u (∥ a)", "relative_intensity": 0, "raman_active": false, "kinetic_energy": "O 69%, B 30%", "motion": "bends B₅O₁₁ groups"}, {"frequency_cm-1": 651, "symmetry": "B1u (∥ c)", "relative_intensity": 0, "raman_active": false, "kinetic_energy": "O 74%, B 26%", "motion": "bends B₅O₁₁ groups"}, {"frequency_cm-1": 656, "symmetry": "B2u (∥ b)", "relative_intensity": 0, "raman_active": false, "kinetic_energy": "B 83%, O 17%", "motion": "bends B₅O₁₁ groups"}, {"frequency_cm-1": 657, "symmetry": "B1g", "relative_intensity": null, "raman_active": true, "kinetic_energy": "B 83%, O 17%", "motion": "bends B₅O₁₁ groups"}, {"frequency_cm-1": 659, "symmetry": "B2u (∥ b)", "relative_intensity": 3, "raman_active": false, "kinetic_energy": "O 80%, B 19%", "motion": "bends B₅O₁₁ groups"}, {"frequency_cm-1": 677, "symmetry": "B2u (∥ b)", "relative_intensity": 9, "raman_active": false, "kinetic_energy": "B 67%, O 33%", "motion": "bends B₅O₁₁ groups"}, {"frequency_cm-1": 678, "symmetry": "Au", "relative_intensity": null, "raman_active": false, "kinetic_energy": "B 66%, O 34%", "motion": "bends B₅O₁₁ groups"}, {"frequency_cm-1": 689, "symmetry": "Ag", "relative_intensity": null, "raman_active": true, "kinetic_energy": "B 68%, O 32%", "motion": "bends B₅O₁₁ groups"}, {"frequency_cm-1": 690, "symmetry": "B3u (∥ a)", "relative_intensity": 7, "raman_active": false, "kinetic_energy": "B 66%, O 34%", "motion": "bends B₅O₁₁ groups"}, {"frequency_cm-1": 692, "symmetry": "B1g", "relative_intensity": null, "raman_active": true, "kinetic_energy": "O 55%, B 44%", "motion": "bends B₅O₁₁ groups"}, {"frequency_cm-1": 694, "symmetry": "B3g", "relative_intensity": null, "raman_active": true, "kinetic_energy": "O 57%, B 43%", "motion": "bends B₅O₁₁ groups"}, {"frequency_cm-1": 698, "symmetry": "B3g", "relative_intensity": null, "raman_active": true, "kinetic_energy": "B 83%, O 17%", "motion": "bends B₅O₁₁ groups"}, {"frequency_cm-1": 698, "symmetry": "Au", "relative_intensity": null, "raman_active": false, "kinetic_energy": "B 83%, O 17%", "motion": "bends B₅O₁₁ groups"}, {"frequency_cm-1": 720, "symmetry": "Ag", "relative_intensity": null, "raman_active": true, "kinetic_energy": "O 92%", "motion": "stretches B–O"}, {"frequency_cm-1": 721, "symmetry": "B2g", "relative_intensity": null, "raman_active": true, "kinetic_energy": "O 92%"}, {"frequency_cm-1": 725, "symmetry": "B1u (∥ c)", "relative_intensity": 4, "raman_active": false, "kinetic_energy": "O 83%, B 17%"}, {"frequency_cm-1": 728, "symmetry": "B3u (∥ a)", "relative_intensity": 4, "raman_active": false, "kinetic_energy": "O 94%"}, {"frequency_cm-1": 731, "symmetry": "B2g", "relative_intensity": null, "raman_active": true, "kinetic_energy": "B 55%, O 45%", "motion": "bends B₅O₁₁ groups"}, {"frequency_cm-1": 733, "symmetry": "B1u (∥ c)", "relative_intensity": 0, "raman_active": false, "kinetic_energy": "O 58%, B 42%", "motion": "bends B₅O₁₁ groups"}, {"frequency_cm-1": 740, "symmetry": "B3u (∥ a)", "relative_intensity": 0, "raman_active": false, "kinetic_energy": "O 96%"}, {"frequency_cm-1": 741, "symmetry": "Ag", "relative_intensity": null, "raman_active": true, "kinetic_energy": "O 97%"}, {"frequency_cm-1": 742, "symmetry": "B1u (∥ c)", "relative_intensity": 1, "raman_active": false, "kinetic_energy": "O 76%, B 24%", "motion": "bends B₅O₁₁ groups"}, {"frequency_cm-1": 743, "symmetry": "B2g", "relative_intensity": null, "raman_active": true, "kinetic_energy": "O 81%, B 19%", "motion": "bends B₅O₁₁ groups"}, {"frequency_cm-1": 772, "symmetry": "B1u (∥ c)", "relative_intensity": 20, "raman_active": false, "kinetic_energy": "O 72%, B 28%", "motion": "stretches B–O"}, {"frequency_cm-1": 780, "symmetry": "Ag", "relative_intensity": null, "raman_active": true, "kinetic_energy": "O 72%, B 28%", "motion": "stretches B–O"}, {"frequency_cm-1": 784, "symmetry": "B2g", "relative_intensity": null, "raman_active": true, "kinetic_energy": "O 72%, B 28%", "motion": "stretches B–O"}, {"frequency_cm-1": 788, "symmetry": "B3u (∥ a)", "relative_intensity": 2, "raman_active": false, "kinetic_energy": "O 75%, B 24%", "motion": "stretches B–O symmetrically"}, {"frequency_cm-1": 834, "symmetry": "B1g", "relative_intensity": null, "raman_active": true, "kinetic_energy": "B 63%, O 37%", "motion": "stretches B–O"}, {"frequency_cm-1": 835, "symmetry": "B3g", "relative_intensity": null, "raman_active": true, "kinetic_energy": "B 63%, O 37%", "motion": "stretches B–O"}, {"frequency_cm-1": 836, "symmetry": "B2u (∥ b)", "relative_intensity": 20, "raman_active": false, "kinetic_energy": "B 64%, O 36%", "motion": "stretches B–O"}, {"frequency_cm-1": 837, "symmetry": "Au", "relative_intensity": null, "raman_active": false, "kinetic_energy": "B 62%, O 38%", "motion": "stretches B–O"}, {"frequency_cm-1": 855, "symmetry": "Au", "relative_intensity": null, "raman_active": false, "kinetic_energy": "B 80%, O 20%", "motion": "stretches B–O antisymmetrically"}, {"frequency_cm-1": 855, "symmetry": "B2u (∥ b)", "relative_intensity": 62, "raman_active": false, "kinetic_energy": "B 79%, O 21%", "motion": "stretches B–O antisymmetrically"}, {"frequency_cm-1": 860, "symmetry": "B1u (∥ c)", "relative_intensity": 0, "raman_active": false, "kinetic_energy": "O 58%, B 42%", "motion": "stretches B–O"}, {"frequency_cm-1": 860, "symmetry": "B3u (∥ a)", "relative_intensity": 62, "raman_active": false, "kinetic_energy": "O 59%, B 41%", "motion": "stretches B–O"}, {"frequency_cm-1": 876, "symmetry": "B2g", "relative_intensity": null, "raman_active": true, "kinetic_energy": "O 68%, B 32%", "motion": "stretches B–O"}, {"frequency_cm-1": 876, "symmetry": "Ag", "relative_intensity": null, "raman_active": true, "kinetic_energy": "O 68%, B 32%", "motion": "stretches B–O"}, {"frequency_cm-1": 897, "symmetry": "B3u (∥ a)", "relative_intensity": 2, "raman_active": false, "kinetic_energy": "B 53%, O 47%", "motion": "stretches B–O"}, {"frequency_cm-1": 898, "symmetry": "B1u (∥ c)", "relative_intensity": 2, "raman_active": false, "kinetic_energy": "B 53%, O 47%", "motion": "stretches B–O"}, {"frequency_cm-1": 910, "symmetry": "Ag", "relative_intensity": null, "raman_active": true, "kinetic_energy": "O 52%, B 48%", "motion": "stretches B–O"}, {"frequency_cm-1": 914, "symmetry": "B2g", "relative_intensity": null, "raman_active": true, "kinetic_energy": "O 54%, B 46%", "motion": "stretches B–O"}, {"frequency_cm-1": 937, "symmetry": "B3g", "relative_intensity": null, "raman_active": true, "kinetic_energy": "B 69%, O 31%", "motion": "stretches B–O antisymmetrically"}, {"frequency_cm-1": 938, "symmetry": "B1g", "relative_intensity": null, "raman_active": true, "kinetic_energy": "B 69%, O 31%", "motion": "stretches B–O antisymmetrically"}, {"frequency_cm-1": 949, "symmetry": "B1u (∥ c)", "relative_intensity": 17, "raman_active": false, "kinetic_energy": "O 73%, B 26%", "motion": "stretches B–O"}, {"frequency_cm-1": 957, "symmetry": "B2g", "relative_intensity": null, "raman_active": true, "kinetic_energy": "O 58%, B 42%", "motion": "stretches B–O"}, {"frequency_cm-1": 958, "symmetry": "Ag", "relative_intensity": null, "raman_active": true, "kinetic_energy": "O 60%, B 40%", "motion": "stretches B–O"}, {"frequency_cm-1": 960, "symmetry": "B3u (∥ a)", "relative_intensity": 0, "raman_active": false, "kinetic_energy": "O 72%, B 28%", "motion": "stretches B–O"}, {"frequency_cm-1": 1013, "symmetry": "Au", "relative_intensity": null, "raman_active": false, "kinetic_energy": "O 96%", "motion": "stretches B–O"}, {"frequency_cm-1": 1013, "symmetry": "B3g", "relative_intensity": null, "raman_active": true, "kinetic_energy": "O 96%", "motion": "stretches B–O"}, {"frequency_cm-1": 1016, "symmetry": "B2u (∥ b)", "relative_intensity": 0, "raman_active": false, "kinetic_energy": "O 95%", "motion": "stretches B–O"}, {"frequency_cm-1": 1016, "symmetry": "B1g", "relative_intensity": null, "raman_active": true, "kinetic_energy": "O 95%", "motion": "stretches B–O"}, {"frequency_cm-1": 1038, "symmetry": "B2g", "relative_intensity": null, "raman_active": true, "kinetic_energy": "O 60%, B 40%", "motion": "stretches B–O"}, {"frequency_cm-1": 1039, "symmetry": "Ag", "relative_intensity": null, "raman_active": true, "kinetic_energy": "O 61%, B 39%", "motion": "stretches B–O"}, {"frequency_cm-1": 1042, "symmetry": "B1u (∥ c)", "relative_intensity": 0, "raman_active": false, "kinetic_energy": "B 51%, O 49%", "motion": "stretches B–O"}, {"frequency_cm-1": 1043, "symmetry": "B3u (∥ a)", "relative_intensity": 13, "raman_active": false, "kinetic_energy": "O 51%, B 49%", "motion": "stretches B–O"}, {"frequency_cm-1": 1061, "symmetry": "B1u (∥ c)", "relative_intensity": 45, "raman_active": false, "kinetic_energy": "O 56%, B 44%", "motion": "stretches B–O antisymmetrically"}, {"frequency_cm-1": 1066, "symmetry": "Ag", "relative_intensity": null, "raman_active": true, "kinetic_energy": "B 53%, O 47%", "motion": "stretches B–O"}, {"frequency_cm-1": 1067, "symmetry": "B2g", "relative_intensity": null, "raman_active": true, "kinetic_energy": "B 54%, O 46%", "motion": "stretches B–O"}, {"frequency_cm-1": 1086, "symmetry": "B3u (∥ a)", "relative_intensity": 0, "raman_active": false, "kinetic_energy": "B 54%, O 46%", "motion": "stretches B–O antisymmetrically"}, {"frequency_cm-1": 1150, "symmetry": "B1u (∥ c)", "relative_intensity": 6, "raman_active": false, "kinetic_energy": "B 66%, O 34%", "motion": "stretches B–O"}, {"frequency_cm-1": 1151, "symmetry": "B3u (∥ a)", "relative_intensity": 24, "raman_active": false, "kinetic_energy": "B 65%, O 35%", "motion": "stretches B–O antisymmetrically"}, {"frequency_cm-1": 1152, "symmetry": "Ag", "relative_intensity": null, "raman_active": true, "kinetic_energy": "B 65%, O 35%", "motion": "stretches B–O antisymmetrically"}, {"frequency_cm-1": 1156, "symmetry": "B2g", "relative_intensity": null, "raman_active": true, "kinetic_energy": "B 64%, O 36%", "motion": "stretches B–O antisymmetrically"}, {"frequency_cm-1": 1254, "symmetry": "Ag", "relative_intensity": null, "raman_active": true, "kinetic_energy": "B 78%, O 22%", "motion": "stretches B–O"}, {"frequency_cm-1": 1258, "symmetry": "B2g", "relative_intensity": null, "raman_active": true, "kinetic_energy": "B 77%, O 23%", "motion": "stretches B–O"}, {"frequency_cm-1": 1270, "symmetry": "B1u (∥ c)", "relative_intensity": 68, "raman_active": false, "kinetic_energy": "B 78%, O 22%", "motion": "stretches B–O"}, {"frequency_cm-1": 1276, "symmetry": "Au", "relative_intensity": null, "raman_active": false, "kinetic_energy": "B 64%, O 36%", "motion": "stretches B–O antisymmetrically"}, {"frequency_cm-1": 1276, "symmetry": "B3g", "relative_intensity": null, "raman_active": true, "kinetic_energy": "B 64%, O 36%", "motion": "stretches B–O antisymmetrically"}, {"frequency_cm-1": 1278, "symmetry": "B2u (∥ b)", "relative_intensity": 26, "raman_active": false, "kinetic_energy": "B 64%, O 36%", "motion": "stretches B–O antisymmetrically"}, {"frequency_cm-1": 1279, "symmetry": "B1g", "relative_intensity": null, "raman_active": true, "kinetic_energy": "B 64%, O 36%", "motion": "stretches B–O antisymmetrically"}, {"frequency_cm-1": 1305, "symmetry": "B3u (∥ a)", "relative_intensity": 19, "raman_active": false, "kinetic_energy": "B 74%, O 26%", "motion": "stretches B–O"}, {"frequency_cm-1": 1334, "symmetry": "Au", "relative_intensity": null, "raman_active": false, "kinetic_energy": "B 72%, O 28%", "motion": "stretches B–O"}, {"frequency_cm-1": 1335, "symmetry": "B3u (∥ a)", "relative_intensity": 9, "raman_active": false, "kinetic_energy": "B 71%, O 29%", "motion": "stretches B–O"}, {"frequency_cm-1": 1335, "symmetry": "B3g", "relative_intensity": null, "raman_active": true, "kinetic_energy": "B 72%, O 28%", "motion": "stretches B–O"}, {"frequency_cm-1": 1337, "symmetry": "Ag", "relative_intensity": null, "raman_active": true, "kinetic_energy": "B 70%, O 30%", "motion": "stretches B–O"}, {"frequency_cm-1": 1337, "symmetry": "B2u (∥ b)", "relative_intensity": 100, "raman_active": false, "kinetic_energy": "B 72%, O 28%", "motion": "stretches B–O"}, {"frequency_cm-1": 1338, "symmetry": "B1g", "relative_intensity": null, "raman_active": true, "kinetic_energy": "B 72%, O 28%", "motion": "stretches B–O"}, {"frequency_cm-1": 1351, "symmetry": "B1u (∥ c)", "relative_intensity": 21, "raman_active": false, "kinetic_energy": "B 71%, O 29%", "motion": "stretches B–O"}, {"frequency_cm-1": 1367, "symmetry": "B2g", "relative_intensity": null, "raman_active": true, "kinetic_energy": "B 72%, O 28%", "motion": "stretches B–O"}, {"frequency_cm-1": 1387, "symmetry": "B2g", "relative_intensity": null, "raman_active": true, "kinetic_energy": "B 73%, O 27%", "motion": "stretches B–O"}, {"frequency_cm-1": 1388, "symmetry": "Ag", "relative_intensity": null, "raman_active": true, "kinetic_energy": "B 70%, O 30%", "motion": "stretches B–O"}, {"frequency_cm-1": 1393, "symmetry": "B1u (∥ c)", "relative_intensity": 3, "raman_active": false, "kinetic_energy": "B 74%, O 26%", "motion": "stretches B–O"}, {"frequency_cm-1": 1403, "symmetry": "B3u (∥ a)", "relative_intensity": 37, "raman_active": false, "kinetic_energy": "B 68%, O 31%", "motion": "stretches B–O"}, {"frequency_cm-1": 1418, "symmetry": "B1u (∥ c)", "relative_intensity": 1, "raman_active": false, "kinetic_energy": "B 71%, O 29%", "motion": "stretches B–O"}, {"frequency_cm-1": 1422, "symmetry": "B2g", "relative_intensity": null, "raman_active": true, "kinetic_energy": "B 72%, O 28%", "motion": "stretches B–O"}, {"frequency_cm-1": 1445, "symmetry": "B3u (∥ a)", "relative_intensity": 0, "raman_active": false, "kinetic_energy": "B 78%, O 22%", "motion": "stretches B–O"}, {"frequency_cm-1": 1446, "symmetry": "Ag", "relative_intensity": null, "raman_active": true, "kinetic_energy": "B 78%, O 22%", "motion": "stretches B–O"}]}, "ground_state": {"method": "r²SCAN+rVV10", "program": "dft", "energy_above_hull_meV_per_atom": 16, "magnetic_order": "none"}, "notes_on_the_results": {"notes": ["The Born charges, as means over directions and each element's atoms, are 4.09 for Bi, 2.45 for B and −2.04 for O. A line's dipole needn't follow from the mean Born charges, since their principal values run from 3.33 to 5.36 for Bi, from 0.64 to 3.54 for B and from −3.53 to −0.55 for O.", "The remaining notes are on the crystal's structure and ground state.", "The ground state's band edges weren't searched for again with spin–orbit coupling, so its gap with that may be too wide."]}, "run_times": {"this_property": ["r²SCAN+rVV10 finite-difference Γ-point phonons with their ground state (80 atoms, 12 k-points): 8.0 min on 16 vCPUs (AMD EPYC).", "r²SCAN DFPT permittivity and Born charges with their ground state (80 atoms, 12 k-points, further k-points of its own for the field's response): 74 s on 16 vCPUs (AMD EPYC).", "Together these used 2.5 vCPU-hours."]}}